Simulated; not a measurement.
{"property": "migration barrier of a dopant or an impurity", "host": "WSe2", "host_structure": "bulk 2H", "guest": "K", "defect": "interstitial K", "charge": 1, "unpaired_electrons": 0, "choice_of_charge": "Only this charge was tried. It needn't be the stable one at a given Fermi level.", "definition": "The highest point of the lowest path that was found on which the guest can travel without end in at least one direction, counted from the defect's lowest form (a form is a relaxed local minimum), at a fixed charge and spin. As for diffusion in equilibrium, the path needn't pass through that form, though a guest that starts there has to get out of it first. The guest may take a host atom's site while that atom stays beside it (within 3.3 Å for the lowest form, unless the path has a lower one, and about 4.7 Å on the way, or 0.3 Å more in the larger cell). It leaves out the energy to form the defect, and any trapping at others.", "method": "Plane-wave PAW DFT in our DFT code, on the host's measured lattice (Schutte et al., 1987, doi:10.1016/0022-4596(87)90057-0), with the supercell fixed and all atoms free, but for one far atom in each layer, whose two coordinates along the layer were fixed to keep the layers in register. Forms were relaxed from many starts and joined by climbing-image elastic bands, in r²SCAN at 420 eV, in 72 sites with one mean-value k-point. The search then went on from its low forms and hops in 192 sites with one mean-value k-point. In all it took 65 relaxations and 26 bands in r²SCAN. r²SCAN's barrier is from single points on the deciding structures, at 520 eV with 2×2×2 k-points. HSE06's adds to each of those the change from r²SCAN to HSE06 in the 72-site cell, where both relaxed the forms and the bands. HSE06 had no search of its own. The barrier has no spin polarisation. Single points at 420 eV, with the searches' k-points, then tested the lowest form and the highest saddle against r²SCAN's triplet and, if that lay under 2.5 eV above, against a start with opposite spins. Warnings about magnetism can come from those. A charged cell has a uniform background, and no correction, which would nearly cancel in a barrier. There is no zero-point, thermal, spin–orbit or added dispersion term.", "known_errors": "Against measured barriers of interstitials, r²SCAN missed 13 in covalent semiconductors, mostly silicon, by 0.11 eV on average (at worst 0.75 too low); 5 of H, Li and He in TiO₂, SnO₂ and In₂O₃ by 0.42 eV on average (at worst 1.15 too low); and 10 loosely measured ones, most in nitrides, by 0.43 eV on average (at worst 1.15 too low). HSE06 did about as well. None was of a halogen or in HfO₂, ZrO₂ or Al₂O₃, and a measured barrier can include trapping or be along a harder direction. The search can miss a lower form or path. A second one, with other random starts and twice the effort, moved 3 of 97 barriers by over 0.1 eV. VASP, on the same structures, came within 0.02 eV of 18 r²SCAN barriers of closed-shell defects in hosts with a gap, on average, and 0.11 at worst.", "doubts": ["Some of these results are doubtful; see the notes after them."], "migration_barrier_eV": {"r2SCAN": 1.47, "HSE06": 1.44}, "r2SCAN_barrier_is_for_travel": "within the (0 0 1) plane", "directions": {"about": "These are r²SCAN's as relaxed, and those by extent count from form A. Directions and planes are in the conventional cell, and stand for their equivalents, which together may span more dimensions than one path does. All but the lowest had a lighter search, and so are upper bounds.", "r2SCAN_barriers_by_extent_of_travel_eV": {"within the (0 0 1) plane": 1.47}}, "path": {"about": "Structures and energies here are r²SCAN's as relaxed, before the final single points, and energies count from form A. A letter stands for all of a form's copies by symmetry, and a hop may be taken either way. Up to five of the lowest forms are listed, with those on the path. Other atoms than those named may lie well off their sites.", "forms": {"A": {"r2SCAN_energy_eV": 0.0, "is": "K between the sites. Nearest to the guest are 6 Se at 2.73 Å."}, "B": {"r2SCAN_energy_eV": 8.64, "is": "K 0.6 Å from a site of W, with a displaced W atom 2.3 Å from it. Nearest to the guest are 1 W at 2.29 Å and 2 Se at 2.61 to 2.63 Å."}}, "hops": [{"hop": 1, "between": ["A", "A"], "largest_moves": "K by 3.3 Å", "r2SCAN_energies_along_it_eV": [0.0, 0.2, 0.82, 1.47, 1.12, 0.42, 0.07, 0.0], "is_the_highest": true}], "a_sequence_of_hops_that_repeats": [1], "at_the_highest_saddle": "Nearest to the guest are 2 Se at 2.51 Å and 4 Se at 3.02 Å."}, "r2SCAN_as_relaxed_by_sites_in_the_supercell_eV": {"72": 1.79, "192": 1.47, "72, for the larger cell's form and saddle": 1.79}, "structures": {"about": "The cells are the host's measured ones. The atoms are those within 4.5 Å of the guest, in Å from it, as r²SCAN relaxed them. The saddle needn't lie beside the lowest form.", "space_group": "P6_3/mmc (194)", "conventional_cell_ang": [[3.282, 0.0, 0.0], [-1.641, 2.842, 0.0], [0.0, 0.0, 12.96]], "supercell_ang": [[13.128, 0.0, 0.0], [-6.564, 11.369, 0.0], [0.0, 0.0, 25.92]], "lowest_form": ["K 0.00 0.00 0.00", "Se 0.00 -2.01 -1.85", "Se 0.00 2.01 1.85", "Se -1.74 1.01 -1.85", "Se 1.74 -1.01 1.85", "Se -1.74 -1.01 1.85", "Se 1.74 1.01 -1.85", "W -1.66 -0.96 -3.43", "W 1.66 -0.96 -3.43", "W -1.66 0.96 3.43", "W 0.00 1.92 -3.43", "W 1.66 0.96 3.43", "W 0.00 -1.92 3.43", "Se -3.27 -1.89 -1.72", "Se -3.27 1.89 1.72", "Se 3.27 -1.89 -1.72", "Se 3.27 1.89 1.72", "Se 0.00 3.78 -1.72", "Se 0.00 -3.78 1.72"], "highest_saddle": ["K 0.00 0.00 0.00", "Se -1.10 -0.64 -2.17", "Se 1.10 0.64 2.17", "Se -0.74 -2.30 1.80", "Se 0.74 2.30 -1.80", "Se 2.37 -0.51 -1.80", "Se -2.37 0.51 1.80", "W -0.73 -0.42 3.52", "W 0.73 0.42 -3.52", "Se 0.71 -3.32 -1.79", "Se -0.71 3.32 1.79", "Se 2.52 -2.27 1.79", "Se -2.52 2.27 -1.79"]}, "notes_on_the_results": {"doubts": ["r²SCAN's barrier changed by -0.31 eV from the smaller supercell to the larger, so it may not be converged in the cell's size. The larger has twice as many layers but is only 15% wider, so the guest is hardly more dilute along them."]}, "warnings_in_any_run_including_those_set_aside": {"cutoff_below_recommended": "The cutoff of 420 eV is below the recommended 500 eV.", "neb_end_point": "The last end point has a residual force of 0.118 eV/Å, so the barrier from this end point is underestimated.", "barrier_in_doubt": "The path is highest at an end point, so it has no barrier, to the accuracy of force_tolerance.", "neb_electronic_states": "The barrier may be based on energies from two different electronic states.", "lost_moment": "An atom or the cell lost its initial magnetic moment.", "no_starting_moments": "The calculation may have missed a lower-energy magnetic state."}, "run_times": ["a first look at one charge, with several r²SCAN relaxations side by side, in our DFT code (73 atoms): 352 s on 16 vCPUs (AMD EPYC).", "a stretch of the search, which is many r²SCAN relaxations and elastic bands, in our DFT code, 2 runs (73 atoms): 2,770 to 6,187 s each on 16 vCPUs (AMD EPYC).", "r²SCAN single point, in our DFT code, 2 runs (73 atoms): 25 to 40 s each on 16 vCPUs (AMD EPYC).", "a stretch of the search, which is many r²SCAN relaxations and elastic bands, in our DFT code (193 atoms): 2,046 s on 32 vCPUs (AMD EPYC).", "r²SCAN single point, at the higher cutoff and on the finer mesh, in our DFT code, 2 runs (193 atoms): 498 to 601 s each on 16 vCPUs (AMD EPYC).", "relaxations in r²SCAN and then in HSE06, in our DFT code (73 atoms): 162 s on 16 vCPUs (AMD EPYC).", "elastic bands in r²SCAN and then in HSE06, with their ends' relaxations, in our DFT code (73 atoms): 787 s on 16 vCPUs (AMD EPYC).", "HSE06 single point, in our DFT code (73 atoms): 129 s on 16 vCPUs (AMD EPYC).", "r²SCAN single points that test a closed shell against spin-polarised states, in our DFT code (193 atoms): 590 s on 32 vCPUs (Intel Xeon).", "r²SCAN and HSE06 single points that test a closed shell against spin-polarised states, in our DFT code, 2 runs (73 atoms): 712 to 801 s each on 16 vCPUs (AMD EPYC)."]}